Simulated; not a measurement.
{"film": "organosilicate glass (SiCOH) with one methyl group to three Si", "guest": "W", "charge": "+1", "method": "Plane-wave PAW DFT in our DFT code, at Γ, in fixed periodic cells with one added atom of the guest. Many starts were proposed by a learned potential, and r²SCAN found every structure here, with a cutoff of 330 eV, coarse grids and a held total spin. Energies are single points at those structures, with a free spin and the program's search for lower electronic states, in r²SCAN, r²SCAN+rVV10 and PBEsol at 570 eV, and in HSE06 and DD-PBE0 at 510 eV. (The cutoffs are smooth, and the program's warnings quote their upper ends, 10% higher.) Another method may prefer another site, spin or path than r²SCAN's. DD-PBE0 is PBE0 with 1/ε∞ of exact exchange, here 0.48. A full shell with a wide gap was tested for a magnetic state only in r²SCAN. There is no spin–orbit coupling, and no thermal or zero-point term. A cell's highest filled and lowest empty Kohn–Sham levels are given where they lie at the guest, shifted for its images, which can put them outside the gap.", "cells": "The film is modelled by 5 periodic cells, with no surface, which were chosen from 12 for a low energy and a wide gap. Each was built from chosen groups, with no dangling bond, by Wooten, Winer and Weaire's bond switching on our own rough springs, at a chosen 1.72 g/cm³, so its chemistry is assumed, and a deposited film has more defects. The learned potential PET-MAD-S 1.6 then relaxed each, with or without a brief anneal, and kept whichever of 60 or more local disturbances lowered it, and r²SCAN+rVV10 relaxed it to zero stress. This record uses 3 of them.", "check_against_measurements": "This film and charge haven't been checked. In the method's main check, which it missed, singly charged ions' barriers in SiO₂ and As₂Se₃ were about a quarter too low. Six looser comparisons were from 56% too low to 31% too high, and four disputed or doubtful measurements were missed by factors of 2 to 9.", "known_errors": "Cells' barriers scatter by a median 21% of their mean. A missed chain leaves a barrier too high, and a missed site too low. Searched twice as hard from another seed, 11 barriers under 2.8 eV moved by a mean of 7% (37% at worst). Higher ones are usually too high: 11 moved by a mean of 12% (39% at worst), mostly downwards. The RPA, at r²SCAN's structures, differed from 113 full shells' barriers by a mean of 4%, and VASP's r²SCAN from 14 barriers by 1%. In cells four times as large, 9 barriers at charge +1 moved by a mean of 1.4%, and 3 other saddles weren't found again. Real films have rarer and deeper traps, and other defects, than a few small cells do.", "film_alone": {"atoms_in_a_cell": {"Si": 30, "C": 10, "O": 55, "H": 30}, "density_g_per_cm3": 1.79, "r²SCAN_permittivity_at_Γ_as_a_median_of_three_cells": {"static": 3.27, "optical": 2.07}, "gap_at_Γ_eV": {"r²SCAN": 6.36, "r²SCAN+rVV10": 6.22, "PBEsol": 5.68, "HSE06": 7.25, "DD-PBE0": 10.12}}, "definitions": "A cell's barrier is the highest top on the lowest chain of hops found that takes the guest from its lowest site to a site at least 10 Å away, and counts from the lowest site. The search, in r²SCAN, pulled the guest from the low sites in many directions, ran elastic bands between some of them, converged the saddles that mattered, and relaxed to both sides of each. The other methods were run only at the first site and r²SCAN's one or two highest tops, so they can miss their own highest. It's that atom's own barrier, with no field and no other defect. The charge is the whole cell's, and the barrier has no correction for its images. The film's strain energy is that of its atoms as they stand, with the guest taken away, over the untouched film. Its lasting change compares the last site with the first, each emptied and relaxed. Two of the film's atoms count as bonded up to 0.33 Å over their covalent radii's sum, unless both are Si, Ge, B or P and they share two or more N, O or C neighbours. A bond is listed as broken or made only if their distance also changes by over 0.5 Å, and a metal's contacts with metals, Si or Ge aren't listed.", "this_charge's_mean_energy_over_the_stablest_at_mid-gap_eV": {"r²SCAN": 0.57, "HSE06": 0.28}, "mean_barrier_eV": {"r²SCAN+rVV10": 2.97, "HSE06": 3.01, "DD-PBE0": 2.87}, "methods_spread_percent_of_r²SCAN's": 9, "methods_agree_on_the_cells'_order": true, "rates": {"about": "log₁₀ of the rate a second of such a move, from each method's mean barrier, with an assumed prefactor of 10¹³ a second, no field, and the film and the charge unchanged. An error of 0.2 eV is 1.5 powers of ten at 400 °C.", "100 °C": {"r²SCAN": -27.4, "r²SCAN+rVV10": -27.1, "PBEsol": -29.3, "HSE06": -27.7, "DD-PBE0": -25.8, "r²SCAN's_slowest_and_fastest_cells": [-37.7, -15.1]}, "400 °C": {"r²SCAN": -9.4, "r²SCAN+rVV10": -9.2, "PBEsol": -10.4, "HSE06": -9.5, "DD-PBE0": -8.5, "r²SCAN's_slowest_and_fastest_cells": [-15.1, -2.6]}}, "by_cell": {"cell 1": {"search": "4 paths that a learned potential proposed, 467 pulls (131 of them drawing together atoms of the film that had lost a bond) and 21 bands met 362 sites and 33 converged saddles, in 26,791 force calls, of which the last 4,161 gained little or nothing.", "barrier_eV": {"r²SCAN": 2.08, "r²SCAN+rVV10": 1.97, "PBEsol": 1.51, "HSE06": 2.03, "DD-PBE0": 1.86}, "r²SCAN": {"lowest_site": {"film's_bonds_changed": {"broken": {"C–H": 2}}, "neighbours_Å": "H 1.68, H 1.68, C 1.85, O 2.17, O 2.32", "guest's_Bader_charge_e": 1.81, "cell's_moment_μB": 1.0, "guest's_Hirshfeld_moment_μB": 0.97, "highest_filled_level": {"over_the_film's_valence_edge_eV": 0.74, "share_on_the_guest": 0.66}, "lowest_empty_level": {"over_the_film's_valence_edge_eV": 3.02, "share_on_the_guest": 0.51}, "film's_strain_energy_eV": 10.13}, "highest_top": {"distance_from_the_lowest_site_Å": 5.1, "film's_bonds_changed_since_then": {"broken": {"C–H": 1}, "made": {"C–H": 2}}, "neighbours_Å": "H 1.68, H 1.78, O 2.16, O 2.21, O 2.25, C 2.25, O 2.33", "guest's_Bader_charge_e": 1.66, "cell's_moment_μB": 1.0, "guest's_Hirshfeld_moment_μB": 0.81, "highest_filled_level": {"over_the_film's_valence_edge_eV": 2.0, "share_on_the_guest": 0.45}, "lowest_empty_level": {"over_the_film's_valence_edge_eV": 4.08, "share_on_the_guest": 0.61}, "film's_strain_energy_eV": 7.87, "atoms_within_3.6_Å_of_the_guest_xyz": "H -1.49 -0.74 -0.27; H 1.20 1.13 -0.67; O 1.51 -0.23 1.52; O -1.26 1.49 -1.04; O -0.15 -0.43 -2.20; C -0.09 -2.08 0.85; O -1.53 0.99 1.46; C 1.31 2.07 0.39; H -0.87 -2.06 1.61; Si 1.61 -1.92 1.40; Si -2.11 1.99 0.28; Si -0.90 1.01 -2.59; Si 1.59 1.37 2.05; H -0.29 -2.91 0.19; H 0.64 2.92 0.32; H 2.26 2.34 -0.09; Si -0.22 -2.04 -2.72; Si -1.15 0.95 3.08; O 0.35 1.57 3.10; O 2.54 -2.43 0.17; O 0.93 -2.86 -1.96"}, "hops": [{"top_eV": 1.21, "neighbours_at_the_top_Å": "H 1.68, H 1.73, C 1.76, H 1.77, O 2.31, O 2.41, O 2.59", "next_site_eV": 0.26, "neighbours_there_Å": "H 1.68, C 1.86, O 2.10, O 2.30, Si 2.47", "guest_moves_Å": 2.5, "film's_largest_move_Å": 2.8, "lesser_sites_passed": 6}, {"top_eV": 1.29, "neighbours_at_the_top_Å": "H 1.65, C 2.04, O 2.10, O 2.46, O 2.76", "next_site_eV": 0.64, "neighbours_there_Å": "H 1.66, C 2.13, O 2.23, O 2.31, O 2.41", "guest_moves_Å": 1.4, "film's_largest_move_Å": 2.6, "lesser_sites_passed": 3}, {"top_eV": 2.08, "neighbours_at_the_top_Å": "H 1.68, H 1.78, O 2.16, O 2.21, O 2.25, C 2.25, O 2.33", "next_site_eV": 0.08, "neighbours_there_Å": "H 1.66, H 1.68, C 2.04, O 2.07, C 2.14, O 2.39", "guest_moves_Å": 4.4, "film's_largest_move_Å": 3.3, "lesser_sites_passed": 7}, {"top_eV": 1.27, "neighbours_at_the_top_Å": "H 1.67, H 1.99, O 2.13, C 2.15, O 2.57", "next_site_eV": 0.44, "neighbours_there_Å": "H 1.68, H 1.95, C 2.17, O 2.20, O 2.30, O 2.59", "guest_moves_Å": 2.2, "film's_largest_move_Å": 4.3, "lesser_sites_passed": 4}, {"top_eV": 1.24, "neighbours_at_the_top_Å": "H 1.67, O 2.11, C 2.14, H 2.28, H 2.31", "next_site_eV": 0.37, "neighbours_there_Å": "H 1.67, O 2.15, C 2.17, O 2.45, O 2.46", "guest_moves_Å": 2.0, "film's_largest_move_Å": 1.2, "lesser_sites_passed": 2}, {"top_eV": 1.63, "neighbours_at_the_top_Å": "H 1.67, H 1.84, H 1.94, C 2.12, O 2.17", "next_site_eV": 0.67, "neighbours_there_Å": "H 1.68, H 1.68, C 1.98, C 2.00", "guest_moves_Å": 3.5, "film's_largest_move_Å": 5.7, "lesser_sites_passed": 5}], "film's_bonds_changed_at_the_end": {"broken": {"C–H": 2}, "made": {"C–H": 2}}, "lasting_change_in_the_film_eV": 0.0}}, "cell 2": {"search": "336 pulls (8 of them drawing together atoms of the film that had lost a bond) and 13 bands met 189 sites and 11 converged saddles, in 12,725 force calls, of which the last 7,610 gained little or nothing.", "barrier_eV": {"r²SCAN+rVV10": 3.2, "PBEsol": 3.64, "DD-PBE0": 3.04}, "r²SCAN": {"lowest_site": {"film's_bonds_changed": {"broken": {"C–H": 1}}, "neighbours_Å": "H 1.68, C 2.14, O 2.15, O 2.18, O 2.63", "guest's_Bader_charge_e": 1.49, "cell's_moment_μB": 3.0, "guest's_Hirshfeld_moment_μB": 2.54, "highest_filled_level": {"over_the_film's_valence_edge_eV": 1.85, "share_on_the_guest": 0.71}, "lowest_empty_level": {"over_the_film's_valence_edge_eV": 4.37, "share_on_the_guest": 0.62}, "film's_strain_energy_eV": 5.77, "atoms_within_3.6_Å_of_the_guest_xyz": "H 1.11 1.26 -0.11; C 1.62 -1.38 0.23; O -0.35 0.60 2.03; O 0.61 -0.53 -2.02; O -2.02 -1.67 0.17; H 2.52 -0.82 0.47; H 1.47 -2.17 0.97; Si 1.44 -1.91 -1.48; O -2.09 2.04 0.82; Si -0.93 2.19 1.92; O 0.11 1.98 -2.64; Si -0.44 -0.54 3.26; Si 0.38 0.53 -3.29; O -1.13 -1.84 2.64; O 0.22 3.17 1.41; O 0.34 -3.10 -1.55; Si -1.73 -2.73 1.42"}, "highest_top": {"distance_from_the_lowest_site_Å": 9.8, "film's_bonds_changed_since_then": "none", "neighbours_Å": "H 1.70, O 2.15, O 2.51, O 2.77", "guest's_Bader_charge_e": 1.19, "cell's_moment_μB": 5.0, "guest's_Hirshfeld_moment_μB": 3.52, "highest_filled_level": {"over_the_film's_valence_edge_eV": 1.52, "share_on_the_guest": 0.77}, "lowest_empty_level": {"over_the_film's_valence_edge_eV": 3.72, "share_on_the_guest": 0.61}, "film's_strain_energy_eV": 5.23}, "hops": [{"top_eV": 0.46, "neighbours_at_the_top_Å": "H 1.67, C 2.13, O 2.16, O 2.21, O 2.64", "next_site_eV": 0.23, "neighbours_there_Å": "H 1.67, C 2.12, O 2.21, O 2.23, O 2.37", "guest_moves_Å": 1.5, "film's_largest_move_Å": 1.6}, {"top_eV": 1.11, "neighbours_at_the_top_Å": "H 1.66, C 2.07, O 2.11, O 2.49", "next_site_eV": 0.06, "neighbours_there_Å": "H 1.68, C 2.13, O 2.19, O 2.23, O 2.38, O 2.50", "guest_moves_Å": 0.2, "film's_largest_move_Å": 3.1, "lesser_sites_passed": 2}, {"top_eV": 1.32, "neighbours_at_the_top_Å": "H 1.69, C 2.02, H 2.06, O 2.37, O 2.42, O 2.54", "next_site_eV": 0.76, "neighbours_there_Å": "H 1.69, C 2.07, O 2.18, O 2.37", "guest_moves_Å": 3.7, "film's_largest_move_Å": 5.4, "lesser_sites_passed": 3}, {"top_eV": 2.62, "neighbours_at_the_top_Å": "H 1.69, O 2.19, O 2.23, O 2.53, O 2.83", "next_site_eV": 2.17, "neighbours_there_Å": "H 1.72, O 2.18, O 2.21, O 2.36", "guest_moves_Å": 1.9, "film's_largest_move_Å": 1.1}, {"top_eV": 2.95, "neighbours_at_the_top_Å": "H 1.69, O 2.18, O 2.47, O 2.63, O 2.63", "next_site_eV": 2.7, "neighbours_there_Å": "H 1.69, O 2.21, O 2.29, O 2.71", "guest_moves_Å": 2.5, "film's_largest_move_Å": 4.3, "lesser_sites_passed": 1}, {"neighbours_at_the_top_Å": "H 1.70, O 2.15, O 2.51, O 2.77", "next_site_eV": 2.48, "neighbours_there_Å": "H 1.69, O 2.13, O 2.15, O 2.68", "guest_moves_Å": 3.0, "film's_largest_move_Å": 1.7, "lesser_sites_passed": 3}], "film's_bonds_changed_at_the_end": "none", "lasting_change_in_the_film_eV": 4.46}}, "cell 3": {"search": "8 paths that a learned potential proposed, 273 pulls (4 of them drawing together atoms of the film that had lost a bond) and 9 bands met 190 sites and 26 converged saddles, in 13,824 force calls, of which the last 7,754 gained little or nothing.", "barrier_eV": {"r²SCAN+rVV10": 3.74, "PBEsol": 4.23, "HSE06": 3.88, "DD-PBE0": 3.71}, "r²SCAN": {"lowest_site": {"film's_bonds_changed": {"broken": {"C–H": 1}}, "neighbours_Å": "H 1.67, O 2.18, C 2.18, O 2.23, O 2.37, O 2.71", "guest's_Bader_charge_e": 1.53, "cell's_moment_μB": 3.0, "guest's_Hirshfeld_moment_μB": 2.51, "highest_filled_level": {"over_the_film's_valence_edge_eV": 2.02, "share_on_the_guest": 0.68}, "lowest_empty_level": {"over_the_film's_valence_edge_eV": 4.46, "share_on_the_guest": 0.59}, "film's_strain_energy_eV": 5.98}, "highest_top": {"distance_from_the_lowest_site_Å": 7.4, "film's_bonds_changed_since_then": "none", "neighbours_Å": "H 1.68, O 2.17, O 2.31, O 2.54, O 2.76", "guest's_Bader_charge_e": 1.15, "cell's_moment_μB": 5.0, "guest's_Hirshfeld_moment_μB": 3.38, "highest_filled_level": {"over_the_film's_valence_edge_eV": 2.5, "share_on_the_guest": 0.67}, "film's_strain_energy_eV": 5.53, "atoms_within_3.6_Å_of_the_guest_xyz": "H -0.71 -1.29 -0.81; O 0.82 -1.24 1.57; O 0.54 2.18 -0.53; O 1.97 1.03 1.22; H -1.85 -0.84 1.54; H -1.15 0.59 2.37; O -0.33 0.44 -2.70; Si 2.27 -0.43 1.95; Si 2.07 2.24 0.11; C -2.01 -0.08 2.31; O -0.80 -3.12 0.65; O 2.27 -0.10 -2.39; Si 0.34 -2.83 1.73; H -2.87 0.52 1.99; O -1.69 2.44 -1.94; Si -0.34 3.21 -1.48"}, "hops": [{"top_eV": 1.08, "neighbours_at_the_top_Å": "H 1.68, C 2.08, O 2.28, O 2.29, O 2.57, O 2.88", "next_site_eV": 0.71, "neighbours_there_Å": "H 1.66, C 2.10, O 2.14, O 2.37, O 2.47", "guest_moves_Å": 2.7, "film's_largest_move_Å": 3.8, "lesser_sites_passed": 2}, {"top_eV": 0.99, "top_is": "the highest point of a pull or a band, as no saddle converged", "neighbours_at_the_top_Å": "H 1.68, C 2.04, H 2.10, O 2.16, O 2.47, O 2.81", "next_site_eV": 0.05, "neighbours_there_Å": "H 1.69, C 2.14, O 2.20, O 2.26, O 2.55", "guest_moves_Å": 2.6, "film's_largest_move_Å": 2.9, "lesser_sites_passed": 2}, {"top_eV": 2.78, "top_is": "the highest point of a pull or a band, as no saddle converged", "neighbours_at_the_top_Å": "H 1.67, O 2.14, O 2.19, O 2.20", "next_site_eV": 2.42, "neighbours_there_Å": "H 1.68, O 2.15, O 2.19", "guest_moves_Å": 1.6, "film's_largest_move_Å": 1.7, "lesser_sites_passed": 1}, {"top_eV": 3.03, "neighbours_at_the_top_Å": "H 1.69, O 2.12, O 2.59, O 2.59, O 2.60", "next_site_eV": 2.76, "neighbours_there_Å": "H 1.69, O 2.17, O 2.24, O 2.49", "guest_moves_Å": 1.3, "film's_largest_move_Å": 1.2}, {"top_is": "the highest point of a pull or a band, as no saddle converged", "neighbours_at_the_top_Å": "H 1.68, O 2.17, O 2.31, O 2.54, O 2.76", "next_site_eV": 2.8, "neighbours_there_Å": "H 1.70, H 2.04, O 2.17, O 2.60, O 2.86", "guest_moves_Å": 3.2, "film's_largest_move_Å": 5.6, "lesser_sites_passed": 2}, {"top_eV": 3.64, "neighbours_at_the_top_Å": "H 1.70, H 1.88, O 2.24, H 2.34, O 2.69", "next_site_eV": 3.26, "neighbours_there_Å": "H 1.69, H 1.95, O 2.14, O 2.67", "guest_moves_Å": 2.7, "film's_largest_move_Å": 2.4, "lesser_sites_passed": 2}], "film's_bonds_changed_at_the_end": "none", "lasting_change_in_the_film_eV": 4.34}}}, "doubts": ["Some of these results are doubtful; see the notes after them."], "notes_on_the_results": {"doubts": ["At the highest top in cell 2, in r²SCAN, r²SCAN+rVV10, PBEsol, HSE06 and DD-PBE0, much of the spin lies in the film, away from the guest.", "At the highest top in cell 2, the state in r²SCAN, r²SCAN+rVV10, PBEsol, HSE06 and DD-PBE0 has a moment of about 5 μB, but the structure was found with 3.", "In cell 2 the guest leaves the film damaged, so a lower way probably exists, which may be a collective one.", "At the highest top in cell 3, in r²SCAN, r²SCAN+rVV10, PBEsol, HSE06 and DD-PBE0, much of the spin lies in the film, away from the guest.", "At the highest top in cell 3, the state in r²SCAN, r²SCAN+rVV10, PBEsol, HSE06 and DD-PBE0 has a moment of about 5 μB, but the structure was found with 3.", "The highest top in cell 3 is the highest point of a pull or a band, as no saddle converged, so it's rough.", "In cell 3 the guest leaves the film damaged, so a lower way probably exists, which may be a collective one."]}, "run_times": ["further relaxations at one charge, in r²SCAN at the searches' cutoff, in our DFT code, 3 runs (126 atoms): 226 to 262 s each on one H100.", "a stretch of the search for hops, in r²SCAN at the searches' cutoff, in our DFT code, 7 runs (126 atoms): 957 to 4,277 s each on one H100.", "searches for saddles and their ends with a learned potential, and not DFT, 6 runs (126 atoms): 526 to 978 s each on one shared H100.", "saddles from proposed paths, in r²SCAN at the searches' cutoff, in our DFT code, 2 runs (126 atoms): 493 to 642 s each on one H100.", "single points in r²SCAN, with the search for lower states, in our DFT code, 11 runs (125 to 126 atoms): 133 to 1,052 s each on 8 vCPUs (AMD EPYC 9755).", "single points in r²SCAN, then r²SCAN+rVV10, then PBEsol, with the search for lower states, in our DFT code, 8 runs (126 atoms): 220 to 391 s each on 8 vCPUs (AMD EPYC 9755).", "single points in HSE06, then DD-PBE0, with the search for lower states, in our DFT code, 8 runs (126 atoms): 28 to 52 s each on one H100.", "relaxations of the film with the guest taken out, in r²SCAN at the searches' cutoff, in our DFT code, 3 runs (125 atoms): 246 to 620 s each on 4 vCPUs (AMD EPYC 9755).", "bands that could complete a lower chain, in r²SCAN at the searches' cutoff, in our DFT code (126 atoms): 48 s on one H100."]}